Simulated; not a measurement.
{"formula": "ScMg3Cu8", "space_group": "P3m1", "property": "optical response and colour of a metal", "method": {"name": "r²SCAN", "program": "dft", "known_error": "In our tests on 21 metals, its reflectance near 633 nm missed the measured one by 4 percentage points in the median, but by 19 to 28 in copper, TiN and AuAl₂, and in an earlier test by 38 in VN."}, "notes": ["The spectrum is that of independent particles, without local fields or spin–orbit coupling. The free electrons' damping isn't calculated, but taken as 0.1 eV. The transitions between bands are smeared by 0.1 eV, and their lifetimes, which would smooth peaks and dips, are left out.", "A reflectance is a flat surface's at normal incidence, and the colour is that of its mirror reflection in daylight. They and ε are means over polarisations. The film is free-standing and has that mean ε, and the sunlight is AM1.5G. The sphere is far smaller than the wavelength, and a value for a range is a mean over photon energy.", "r²SCAN puts the filled d bands of Cu too high, so any transitions from them begin too low, in a true metal by some tenths of an eV.", "The lowest plasmon is taken as the first energy at which ε₁ rises through zero with an ε₂ under 2, or under 5 if that zero is sharp. The strongest peak of energy loss can lie far higher. Over 8 eV ε₁ often grazes zero, so the plasmon can be many eV wide, and another zero could have counted. Its energy hasn't been tested against measurement."], "values": {"unscreened_plasma_energy_of_free_electrons_eV": 4.7, "least_unscreened_plasma_energy_over_polarisations_eV": 3.75, "polarisation_of_plasmon_and_onset": "across c", "lowest_plasmon_eV": 11.63, "interband_onset_eV": null, "reflectance_percent": {"450 nm": 64, "550 nm": 70, "633 nm": 69, "650 nm": 70}, "permittivity_at_633_nm": {"ε1": -13, "ε2": 16}, "interband_ε2": {"0.5 eV": 139, "0.75 eV": 63, "1 eV": 44, "1.25 eV": 27, "1.5 eV": 16, "2 eV": 15, "3 eV": 7.7, "5 eV": 5.0}, "plasmonic_quality_−ε1/ε2_at_633_nm": 0.8, "colour_CIELAB": {"L*": 86, "a*": -1, "b*": 5, "C*": 5}, "sunlight_absorbed_by_an_opaque_piece_percent": 25, "daylight_through_a_10_nm_film_percent": 28, "width_of_hyperbolic_range_eV": 0.0, "absorption_of_a_small_sphere_in_water_um2_per_um3": {"400 to 700 nm": 20, "700 to 1350 nm": 3.2}, "mean_interband_ε2_from_800_to_2500_nm": 49}, "structure": {"cell": {"a": 4.942, "c": 8.035}, "sites": [["Sc", "1a", 0, 0, 0], ["Mg", "1a", 0, 0, 0.3818], ["Mg", "1b", "1/3", "2/3", 0.4959], ["Mg", "1b", "1/3", "2/3", 0.8659], ["Cu", "1c", "2/3", "1/3", 0.4329], ["Cu", "1c", "2/3", "1/3", 0.9362], ["Cu", "3d", 0.4972, 0.5028, 0.1858], ["Cu", "3d", 0.8347, 0.1653, 0.6864]], "relaxed_in": "r²SCAN", "starting_structure": "a calculated one from the Alexandria database"}, "ground_state": {"method": "r²SCAN", "program": "dft", "energy_above_hull_meV_per_atom": 7, "magnetic_order": "none"}, "notes_on_the_results": {"notes": ["The free electrons' plasma energy is 4.70 eV (5.1 across c and 3.7 along c). The plasmon is given for light polarised across c, where the crystal conducts best. With the transitions between bands, the lowest plasmon lies at 11.63 eV, where that polarisation's ε₁ rises through zero and ε₂, with the free electrons' part, is 1.2.", "Up to 8 eV, the mean ε₂ of the transitions between bands has a local peak of 7.2 at 4.2 eV. For light polarised across c, the ε₂ of the transitions between bands is already over 1 at 0.3 eV, the lowest energy that is looked at, so no onset is given. A clear window, in which it stays under 1 just above the plasmon, is looked for only where the plasmon lies under 5 eV.", "The absorption of a small sphere of it in water has no strong, clear peak between 0.5 and 5 eV, but rises to 106 μm² per μm³ by 5 eV. The sphere's plasmon needs ε₁ near −3.5 and a small ε₂."]}, "run_times": {"this_property": ["r²SCAN single point with independent-particle optics (12 atoms, 450 k-points, 156 bands, k·p interpolation between the k-points): 2.7 min on 4 vCPUs (Intel Xeon)."]}}